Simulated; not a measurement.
{"formula": "FeNi6Cu", "space_group": "P-6m2", "property": "optical response and colour of a metal", "method": {"name": "r²SCAN", "program": "dft", "known_error": "In our tests on 21 metals, its reflectance near 633 nm missed the measured one by 4 percentage points in the median, but by 19 to 28 in copper, TiN and AuAl₂, and in an earlier test by 38 in VN."}, "notes": ["The spectrum is that of independent particles, without local fields or spin–orbit coupling. The free electrons' damping isn't calculated, but taken as 0.1 eV. The transitions between bands are smeared by 0.1 eV, and their lifetimes, which would smooth peaks and dips, are left out.", "A reflectance is a flat surface's at normal incidence, and the colour is that of its mirror reflection in daylight. They and ε are means over polarisations. The film is free-standing and has that mean ε, and the sunlight is AM1.5G. The sphere is far smaller than the wavelength, and a value for a range is a mean over photon energy.", "These are the figures of the magnetic order that is given, and can change much with that order. The plasma energy and colour can be far off if the moments are false.", "The lowest plasmon is taken as the first energy at which ε₁ rises through zero with an ε₂ under 2, or under 5 if that zero is sharp.", "The remaining notes are on the crystal's structure and ground state.", "r²SCAN puts the magnetic metals Cr, Fe and Co too low in energy beside many of their compounds, so one that has been made can seem unstable, most of all where that element is among its competing phases.", "r²SCAN can give a metal moments that are too large, or that the real one lacks, and can choose the wrong order."], "caution": "The crystal's structure or ground state is in some doubt; see the notes after the results.", "structure": {"cell": {"a": 4.973, "c": 4.034}, "sites": [["Fe", "1a", 0, 0, 0], ["Ni", "3j", 0.5004, 0.4996, 0], ["Ni", "3k", 0.831, 0.169, 0.5], ["Cu", "1d", "1/3", "2/3", 0.5]], "relaxed_in": "r²SCAN", "starting_structure": "a calculated one from the Alexandria database"}, "values": {"unscreened_plasma_energy_of_free_electrons_eV": 6.16, "polarisation_of_plasmon_and_onset": "none, as they are those of the mean ε", "lowest_plasmon_eV": null, "interband_onset_eV": null, "reflectance_percent": {"450 nm": 65, "550 nm": 67, "633 nm": 68, "650 nm": 69}, "permittivity_at_633_nm": {"ε1": -13, "ε2": 26}, "interband_ε2": {"0.5 eV": 56, "0.75 eV": 45, "1 eV": 33, "1.25 eV": 31, "1.5 eV": 33, "2 eV": 25, "3 eV": 12, "5 eV": 5.3}, "plasmonic_quality_−ε1/ε2_at_633_nm": 0.51, "colour_CIELAB": {"L*": 86, "a*": 0, "b*": 2, "C*": 2}, "sunlight_absorbed_by_an_opaque_piece_percent": 30, "daylight_through_a_10_nm_film_percent": 18, "width_of_hyperbolic_range_eV": 0.0, "absorption_of_a_small_sphere_in_water_um2_per_um3": {"400 to 700 nm": 14, "700 to 1350 nm": 3.9}, "mean_interband_ε2_from_800_to_2500_nm": 38}, "ground_state": {"method": "r²SCAN", "program": "dft", "energy_above_hull_meV_per_atom": 54, "magnetic_order": "ferromagnetic"}, "notes_on_the_results": {"notes": ["The free electrons' plasma energy is 6.16 eV (6.2 across c and 6.1 along c). The mean ε₁ first rises through zero at 6.24 eV, but with an ε₂ of 4.8 that is too damped to count as a plasmon. With such a loss a zero counts only if its width is under a fifth of its energy, and this one's width is 2.71 eV. The mean ε has no plasmon up to 24 eV.", "Up to 8 eV, the mean ε₂ of the transitions between bands has a local peak of 6.5 at 6.4 eV. It is already over 1 at 0.3 eV, the lowest energy that is looked at, so no onset is given.", "At 633 nm, depending on the polarisation, it reflects 68% across c and 70% along c, a contrast of 2 points.", "The absorption of a small sphere of it in water has no strong, clear peak between 0.5 and 5 eV, but rises to 94 μm² per μm³ by 5 eV. The sphere's plasmon needs ε₁ near −3.5 and a small ε₂.", "From 6.21 eV to 6.33 eV, ε₁ is negative for one polarisation and positive for another. But to count as hyperbolic it has to be larger in size than ε₂ in both, and no such range is 0.05 eV wide. Within that stretch it comes nearest at 6.23 eV, where ε is −0.13 + 4.7i across c and 0.18 + 4.8i along c.", "The remaining notes are on the crystal's structure and ground state.", "Another structure of this formula, one from Alexandria in space group P4/mmm, lies 30 meV per atom below the crystal."]}, "run_times": {"this_property": ["r²SCAN single point with independent-particle optics (8 atoms, 1,200 k-points, 143 bands, k·p interpolation between the k-points, spin-polarised): 6.3 min on 4 vCPUs (Intel Xeon)."]}}